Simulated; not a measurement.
{"formula": "K4Ce3ThS8", "space_group": "R-3m", "property": "relaxed structure and formation energy", "method": {"name": "r²SCAN+rVV10", "program": "our DFT code"}, "notes": ["A learned potential took the relaxation's first steps, and DFT finished it. No distortion of lower symmetry was looked for, except any that an order of spins or orbitals brings, so the crystal may be unstable against one.", "The values with spin–orbit coupling rest on a further run, with no atom moved and the spins started along c. All the others leave it out. In our tests on ThN and ThTe, the coupling raised the formation energy by 0.01 eV per atom in our DFT code, but by 0.06 and 0.03 in VASP.", "The hull is built from a list of measured and predicted phases of these elements, in the same method. Most of those were relaxed by a learned potential and then loosely by DFT, which in a few left the potential's cell as it was.", "In our tests the cohesive energies of Th to Cm missed by up to 1 eV per atom.", "The states at the Fermi level are averaged over about 0.1 eV.", "A label such as K1 counts that element's sites, in the structure's order.", "The formation energy is relative to bcc K, fcc Ce, fcc Th and orthorhombic S₈.", "Our list of phases has no other structure of this formula, so none was compared.", "r²SCAN leaves the 4f electron of trivalent Ce at the Fermi level, which can make an insulator a metal. A partly filled 4f shell has several states in r²SCAN, and a calculation can end in one that is up to 0.1 eV per atom above the lowest.", "Thorium has no stable isotope, so this crystal is radioactive.", "r²SCAN+rVV10 can give a metal moments that are too large, or that the real one lacks, and can choose the wrong order.", "The moment on Ce is the spin alone, without the orbital moment, which opposes the spin and is usually larger."], "caution": "Some of these results are doubtful; see the notes after them.", "values": {"formation_energy_eV_per_atom": -2.091, "energy_above_hull_meV_per_atom": 19, "cohesive_energy_eV_per_atom": 5.07, "band_gap_eV": 0.0, "states_at_fermi_level_per_eV_per_atom": 0.61, "unenhanced_sommerfeld_coefficient_mJ_per_K2_per_mol_of_atoms": 1.43, "density_g_per_cm3": 3.99, "volume_Å3_per_atom": 27.68, "magnetic_order": "ferromagnetic", "kind_of_order_is_decided_in_this_method": false, "net_moment_μB_per_formula_unit": 3.7, "formation_energy_with_spin_orbit_eV_per_atom": -2.09, "band_gap_with_spin_orbit_eV": 0.0, "dimensions_of_bonding": 3, "is_polar": false, "nearest_neighbours_Å": {"Th–S": 2.82, "Ce–S": 2.87, "K–S": 3.18}, "neighbours": {"K1": "6 S at 3.24 Å [KS₆ octahedron, angles 83 to 97°]", "K2": "6 S (4 at 3.18 and 2 at 3.20 Å) [KS₆ octahedron, angles 80 to 100°]", "Ce": "6 S (2 at 2.87 and 4 at 2.89 Å) [CeS₆ octahedron, angles 84 to 96°]", "Th": "6 S at 2.82 Å [ThS₆ octahedron, angles 87 to 93°]", "S1": "3 Ce at 2.87 Å and 3 K at 3.20 Å", "S2": "1 Th at 2.82 Å, 2 Ce at 2.89 Å and 3 K (2 at 3.18 and 1 at 3.24 Å)"}, "lowest_mixture_of_other_formulas": [{"formula": "KCeS2", "space_group": "R-3m", "share_of_atoms": 0.75, "formation_energy_eV_per_atom": -2.144, "structure_is_from": "the Materials Project"}, {"formula": "K2ThS3", "space_group": "C2/m", "share_of_atoms": 0.188, "formation_energy_eV_per_atom": -1.986, "structure_is_from": "Alexandria"}, {"formula": "ThS", "space_group": "Fm-3m", "share_of_atoms": 0.062, "formation_energy_eV_per_atom": -2.076, "structure_is_from": "the Materials Project"}], "energy_above_that_mixture_meV_per_atom": 19}, "structure": {"cell": {"a": 8.389, "c": 21.801}, "sites": [["K", "3a", 0, 0, 0], ["K", "9e", 0.5, 0, 0], ["Ce", "9d", 0.5, 0, 0.5], ["Th", "3b", 0, 0, 0.5], ["S", "6c", 0, 0, 0.2376], ["S", "18h", 0.1628, 0.8372, 0.5707]], "relaxed_in": "r²SCAN+rVV10", "before_relaxation": {"source": "a calculated one from the Alexandria database", "space_group": "R-3m", "cell": {"a": 8.39, "c": 22.184}, "sites": [["K", "3a", 0, 0, 0], ["K", "9e", 0.5, 0, 0], ["Ce", "9d", 0.5, 0, 0.5], ["Th", "3b", 0, 0, 0.5], ["S", "6c", 0, 0, 0.2359], ["S", "18h", 0.1635, 0.8365, 0.5693]]}}, "notes_on_the_results": {"notes": ["Opposed spins lay about as low or lower in the rougher runs, and that order may not have been relaxed in the structure by which parallel spins then gained, so the kind of order isn't decided.", "Through its 6 S, Ce shares edges with 4 Ce and 2 Th. Through its 6 S, Th shares edges with 6 Ce. That count leaves out K.", "Its Fermi level lies about 0.4 eV above a gap of about 0.4 eV, with 1 electron between them for every 16 atoms."], "on_the_method": {"known_error": "On compounds with a large volume per atom in our tests, it missed measured formation enthalpies by 0.06 eV per atom and volumes by 1.7% on average. Its competing phases and elements may have used any of our builds. Put on one zero, their energies agreed within 0.13 meV per atom in nine of ten, but about one magnetic run in fifty ended in another state."}}, "run_times": {"relaxation_and_ground_state": ["The learned potential PET-MAD, first guess at the structure, which DFT may not use (16 atoms): 11 s on 4 vCPUs (Intel Xeon).", "Our DFT code, r²SCAN+rVV10 single point (16 atoms, 3×3×3 k-mesh, spin-polarised): 3.1 min on 4 vCPUs (Intel Xeon).", "Our DFT code, r²SCAN+rVV10 single point, 12 runs (spin-polarised): from 61 s (16 atoms, 128 k-points, light settings) to 13 min (32 atoms, 64 k-points, light settings) on 16 vCPUs, summing to 58 min.", "Our DFT code, r²SCAN+rVV10 single point (32 atoms, 256 k-points, spin-polarised): 1.8 h on 32 vCPUs (Intel Xeon).", "Our DFT code, r²SCAN+rVV10 relaxation, 6 runs (spin-polarised): from 2.7 min (16 atoms, 108 k-points, 2 steps) to 38 min (32 atoms, 256 k-points, 2 steps) on 16 vCPUs, summing to 89 min.", "Our DFT code, r²SCAN+rVV10 relaxation, 4 runs (spin-polarised): from 13 min (16 atoms, 96 k-points, 5 steps) to 54 min (16 atoms, 8×8×8 k-mesh, 4 steps) on 32 vCPUs (Intel Xeon), summing to 1.9 h.", "Our DFT code, r²SCAN+rVV10 single point (16 atoms, 5×5×5 k-mesh, light settings): 8 s on 16 vCPUs (Intel Xeon).", "Our DFT code, r²SCAN+rVV10 single point, with its SCF unconverged (32 atoms, 256 k-points, spin-polarised): 49 min on 16 vCPUs (Intel Xeon).", "Our DFT code, r²SCAN+rVV10 relaxation, with its SCF unconverged (32 atoms, 64 k-points, spin-polarised): 12 min on 16 vCPUs (Intel Xeon).", "Our DFT code, r²SCAN+rVV10 single point with band energies, 2 runs (16 atoms, 8×8×8 k-mesh, spin-polarised): 7.9 min (bands at 150 k-points) and 8.9 min (bands at 5 k-points) on 16 vCPUs (Intel Xeon).", "Our DFT code, r²SCAN+rVV10 single point with density of states (16 atoms, 48 k-points, 384-point k-mesh for the density of states, spin-polarised): 2.2 min on 16 vCPUs (Intel Xeon).", "Our DFT code, r²SCAN+rVV10+SOC single point with density of states (16 atoms, 48 k-points, 384-point k-mesh for the density of states): 10 min on 16 vCPUs (AMD EPYC).", "Together these used 180 vCPU-hours."]}}